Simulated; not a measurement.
{"formula": "TlCoZrSe3", "space_group": "P2_1/m", "property": "band gap", "method": {"name": "HSE06, without phonons or spin–orbit coupling, but for the values that name the coupling", "program": "dft", "known_error": "In our tests on 44 magnetic insulators of 3d metals, HSE06 missed the measured gap, mostly an edge of absorption, by 0.7 eV on average, and was usually too wide."}, "notes": ["Whether the gap is direct is judged in the zone of the magnetic cell, which is twice as large as the crystal's primitive cell and folds its bands.", "HSE06 can open a false gap in a magnetic chalcogenide, pnictide or intermetallic compound of V, Cr, Fe, Co or Ni that is really a metal, or make a real gap far too wide: in one of our tests three times the measured one.", "That is with the moments along c, and is only an estimate, since a magnet's band edges may be other states in the two methods.", "The remaining notes are on the crystal's structure and ground state.", "r²SCAN's large moments can open a gap in a chalcogenide or pnictide of Fe, Co or Ni that is really a metal, as FeSe is, though a real gap may also be over twice as wide.", "r²SCAN+rVV10 can choose the wrong magnetic order, or give one to a crystal that really has none.", "r²SCAN puts the magnetic metals Cr, Fe and Co too low in energy beside many of their compounds, so this crystal's energy above the hull may be too high."], "values": {"band_gap_eV": 1.03, "gap_type": "indirect", "least_direct_gap_eV": 1.16, "band_gap_with_spin_orbit_eV": 1.02}, "structure": {"cell": {"a": 8.646, "b": 3.804, "c": 9.586, "beta": 111.7}, "sites": [["Tl", "2e", 0.2384, 0.25, 0.2554], ["Co", "2e", 0.0786, 0.25, 0.6079], ["Zr", "2e", 0.6969, 0.25, 0.1657], ["Se", "2e", 0.0984, 0.25, 0.8656], ["Se", "2e", 0.5376, 0.25, 0.8557], ["Se", "2e", 0.7786, 0.25, 0.458]], "relaxed_in": "r²SCAN+rVV10", "starting_structure": "a calculated one from the Alexandria database"}, "ground_state": {"method": "r²SCAN+rVV10", "program": "dft", "energy_above_hull_meV_per_atom": 5, "band_gap_eV": 0.62, "band_gap_with_spin_orbit_eV": 0.61, "magnetic_order": "antiferromagnetic"}, "notes_on_the_results": {"notes": ["The gap with spin–orbit coupling is HSE06's, less the 0.01 eV that the coupling takes from the gap in r²SCAN+rVV10 on this structure."]}, "run_times": {"this_property": ["HSE06 single point with band energies, 2 runs (24 atoms, 18 k-points, bands at 10 k-points, spin-polarised): 2.4 to 2.5 min each on 32 vCPUs (Intel Xeon).", "PBEsol+U single point, 2 runs (24 atoms, 6 k-points, spin-polarised): 18 to 19 s each on 4 vCPUs (Intel Xeon).", "PBEsol+U search for the lowest filling of the orbitals (24 atoms, 6 k-points, spin-polarised, light settings): 3.5 min on 4 vCPUs (Intel Xeon).", "Together these used 2.8 vCPU-hours."]}}